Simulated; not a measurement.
{"formula": "Tl2F3", "space_group": "C2/m", "property": "effective masses", "method": {"name": "r²SCAN without spin–orbit coupling or phonons, as the bare bands' conductivity masses, averaged over each edge's carriers at 300 K", "program": "The DFT code and BoltzTraP2 26.3.1", "known_error": "We have no test on bands as narrow as its holes', whose masses depend strongly on the functional, and whose real carriers often hop as small polarons, while in our tests the electrons' masses of 12 semiconductors were 8% off HSE06's."}, "notes": ["A carrier's mass is the harmonic mean over directions.", "The distance to the next band is the least at one k-point, among the states within 0.1 eV of the edge.", "Spin–orbit coupling on its heavy atoms can change the masses markedly.", "Coordinates of k are in the reciprocal axes of the conventional cell.", "The remaining notes are on the crystal's structure and ground state.", "The gap of a halide in r²SCAN is typically 25 to 35% too narrow, by our tests."], "values": {"electron_mass_mₑ": 0.76, "electron_masses_by_direction_mₑ": {"at 22° from c": 0.48, "along b": 0.73, "at 11° from [101]": 2.1}, "electron_density_of_states_mass_mₑ": 0.88, "effective_density_of_conduction_states_at_300_K_per_cm3": 2.1e+19, "conduction_bottom_at": "zone-boundary point k = (1, 0, −0.5)", "distance_to_the_next_conduction_band_eV": 3.26, "hole_mass_mₑ": 3.3, "hole_masses_by_direction_mₑ": {"normal to the ab plane": 1.9, "along b": 3.1, "along a": 14}, "hole_density_of_states_mass_mₑ": 5.5, "effective_density_of_valence_states_at_300_K_per_cm3": 3.2e+20, "valence_top_at": "zone-boundary point k = (1, 0, 0)", "distance_to_the_next_valence_band_eV": 0.3}, "structure": {"cell": {"a": 16.141, "b": 4.527, "c": 5.501, "beta": 99.14}, "sites": [["Tl", "4i", 0.05, 0, 0.3263], ["Tl", "4i", 0.3035, 0, 0.2439], ["F", "4i", 0.0852, 0, 0.971], ["F", "4i", 0.1864, 0, 0.506], ["F", "4i", 0.4152, 0, 0.6556]], "relaxed_in": "r²SCAN", "starting_structure": "a calculated one from the Alexandria database"}, "ground_state": {"method": "r²SCAN", "program": "dft", "energy_above_hull_meV_per_atom": 59, "magnetic_order": "none"}, "run_times": {"this_property": ["r²SCAN single point with band energies, 2 runs (10 atoms, 48 k-points): 14 s (bands at 1 k-point) and 22 s (bands at 86 k-points) on 4 vCPUs (Intel Xeon).", "r²SCAN single point with band energies, 4 runs (10 atoms, 48 k-points): from 11 s (bands at 264 k-points) to 19 s (bands at 320 k-points) on 16 vCPUs (Intel Xeon), summing to 65 s.", "BoltzTraP2, band interpolation and Boltzmann transport (10 atoms, 3 bands, 613 irreducible k-points): 5 s on 4 vCPUs (AMD EPYC).", "Together these used 20 vCPU-minutes."]}}